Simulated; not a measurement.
{"formula": "Zr7Rh2Pt2", "space_group": "Imm2", "property": "electric field gradients and quadrupole couplings", "method": {"name": "r²SCAN", "program": "dft", "known_error": "These runs use's own PAW data, which differ from the ground state's."}, "notes": ["The gradients are for atoms at rest. Vzz is the tensor's principal value of largest size. A coupling is the size of eQVzz/h, for the isotope's tabulated quadrupole moment Q (Stone, IAEA, INDC(NDS)-0833, 2021). A site's number counts its element's sites in the structure's order.", "Spin–orbit coupling is left out, which can move the gradients at and beside Pt. In our tests it moved some heavy elements' by next to nothing, and Bi's in Bi₂Se₃ by over half."], "caution": "Some of these results are doubtful; see the notes after them.", "values": {"sites": {"Zr1": {"Vzz_1e21_V_per_m2": -4.94, "asymmetry": 0.68, "isotope": "91Zr", "quadrupole_coupling_size_MHz": 21.0, "highest_NQR_line_MHz": 5.86}, "Zr2": {"Vzz_1e21_V_per_m2": 2.17, "asymmetry": 0.89, "isotope": "91Zr", "quadrupole_coupling_size_MHz": 9.23, "highest_NQR_line_MHz": 2.49}, "Zr3": {"Vzz_1e21_V_per_m2": -4.62, "asymmetry": 0.65, "isotope": "91Zr", "quadrupole_coupling_size_MHz": 19.7, "highest_NQR_line_MHz": 5.51}, "Zr4": {"Vzz_1e21_V_per_m2": 6.63, "asymmetry": 0.07, "isotope": "91Zr", "quadrupole_coupling_size_MHz": 28.2, "highest_NQR_line_MHz": 8.46}, "Rh": {"Vzz_1e21_V_per_m2": 12.8, "asymmetry": 0.6}, "Pt1": {"Vzz_1e21_V_per_m2": 25.2, "asymmetry": 0.88, "Vzz_axis": "along a"}, "Pt2": {"Vzz_1e21_V_per_m2": -28.4, "asymmetry": 0.76, "Vzz_axis": "along b"}}}, "structure": {"cell": {"a": 3.443, "b": 14.273, "c": 9.228}, "sites": [["Zr", "2a", 0, 0, 0], ["Zr", "4d", 0, 0.1172, 0.3985], ["Zr", "4d", 0, 0.3125, 0.6206], ["Zr", "4d", 0, 0.3742, 0.257], ["Rh", "4d", 0, 0.2336, 0.9229], ["Pt", "2a", 0, 0, 0.6386], ["Pt", "2b", 0, 0.5, 0.7426]], "relaxed_in": "r²SCAN", "starting_structure": "a calculated one from the Alexandria database"}, "ground_state": {"method": "r²SCAN", "program": "dft", "energy_above_hull_meV_per_atom": 77, "magnetic_order": "none"}, "notes_on_the_results": {"notes": ["By Löwdin's projections in the DFT code, Pt1's d orbitals hold 8.87 electrons, and dxy + dx²−y² − (dxz + dyz)/2 − dz² is −0.07, with z along the axis of Vzz; Pt2's d orbitals hold 8.89 electrons, and dxy + dx²−y² − (dxz + dyz)/2 − dz² is +0.04, with z along the axis of Vzz. These counts move charge from anions to cations, so they compare only between sites with like neighbours, and to about 0.03 electron. A positive imbalance makes Vzz more positive, but uneven p orbitals, which aren't counted, often outweigh it.", "The gradient at Pt1 and Pt2 is what is left of large parts that cancel.", "At Zr1, Zr2, Zr3, Zr4 and Rh, a coarser mesh of k-points may change the gradient by up to a quarter, or by 0.04 × 10²¹ V/m² where it is small.", "We haven't compared a gradient at Pt1 and Pt2 with measurement, so the known error doesn't cover it.", "Where the asymmetry is near 1, Vzz's sign and axis say little."]}, "run_times": {"this_property": ["r²SCAN single point with electric field gradients (11 atoms, 900 k-points): 2.5 min on 4 vCPUs (Intel Xeon).", "r²SCAN single point with electric field gradients on a coarser k-mesh as a check (11 atoms, 432 k-points): 1.7 min on 4 vCPUs (Intel Xeon).", "r²SCAN single point (11 atoms, 432 k-points): 17 s on 16 vCPUs (AMD EPYC).", "Together these used 21 vCPU-minutes."]}}